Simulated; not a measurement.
{"material": "amorphous SiO₂/largely crystalline HfO₂ with an oxide layer of 75% Ga and 25% Ti", "family": "dipole layers between amorphous silica and largely crystalline hafnia", "design": {"dopant": "Ga", "codopant": "Ti", "share": 25}, "added_cations_1e14_per_cm2": {"Ga": 5.44, "Ti": 1.81}, "method": "Learned potentials made this structure. NEP89 quenched the two films, and PET-MAD relaxed them, and then, with every mass set to 25 u, melted the middle of the stack at 5000 K, held it at 3200 K for 4.5 ps, cooled it to 1400 K in 9 ps and then to 100 K, and relaxed it. r²SCAN at 500 eV (PAW, Γ point, dipole correction) then relaxed it for up to 12 steps, towards 0.12 eV/Å. Atoms tagged 0 stayed where the potentials put them, and those tagged 2 moved as one body. The undoped stacks' and crystalline oxides' values were calculated beforehand in the DFT code, with the same PAW files. A threshold shift is the vacuum step of a blank, which is the same stack with a layer of HfO₂, less this stack's.", "check_against_measurements": "This method missed its check: for six elements, differences between mean shifts were 0.32 V off, where 0.25 was allowed and predicting no change gives 0.44. That supports a large change's direction, and not its size. The other quantities are unchecked. No measured shift was compared for Ga. Measured with Ti alone, in other stacks: about +0.25 V for 1 nm of its oxide (Maeng et al., Applied Physics Letters 96, 082905, 2010).", "limits": "There is no silicon channel, gate metal or fixed charge, and the layer was put at the interface by hand. The potentials have no explicit long-range electrostatics. PET-MAD's energies favour large dipoles more than r²SCAN's do, so it probably exaggerates differences between layers. The slab's free faces can set its gap. The melt's height is fixed by an assumed volume for each oxide, which the added thickness mostly repeats.", "note": "This is one small glass. Its step scatters from glass to glass by 0.6 to 1.2 V, depending on the layer, so only the mean of many is a prediction. A state's shares are as the DFT code divides it among the atoms, and another division would give other shares.", "zero_of_the_shifts": "The blank only adds HfO₂ to HfO₂, which should shift nothing, yet its vacuum step lies 0.26 ± 0.05 V from that of the stack with no layer, for an unknown cause. So the zero of these shifts is unsure by about that much, and those from the blank were mostly more negative than the measured ones.", "threshold_shift_of_all_cells_V": {"mean": 0.077, "standard_error": 0.066, "cells": 128, "mean_from_the_stack_with_no_layer": 0.342}, "r2SCAN": {"vacuum_step_hafnia_less_silica_eV": -0.531, "slab_gap_eV": 3.39, "highest_filled_state_shares": {"O": 0.96, "Si": 0.01, "Hf": 0.0, "Ga": 0.02, "Ti": 0.0}, "lowest_empty_state_shares": {"O": 0.22, "Si": 0.01, "Hf": 0.05, "Ga": 0.01, "Ti": 0.71}, "threshold_shift_V": -1.091, "largest_force_left_eV_per_angstrom": 0.844, "dopants": {"Ga": {"effective_coordination_number": 4.5, "oxygen_bond_angstrom": 1.891, "share_of_its_oxygens_on_Si": 0.23, "share_of_its_oxygens_on_Hf": 0.68}, "Ti": {"effective_coordination_number": 4.2, "oxygen_bond_angstrom": 1.829, "share_of_its_oxygens_on_Si": 0.33, "share_of_its_oxygens_on_Hf": 0.56}}, "Si_O_Si_bridges": 41, "oxygens_on_one_Si": 13, "O_O_bonds": 0}, "structure_from_the_learned_potentials": {"cell_angstrom": [10.5, 10.5, 29.0], "elements": "O Si O Si O O O Si Si Si Si O O O O O O O Si O O O O O O O O Si Si O O O Si Si Si Si O O O O O Si O Si Si O O Si O O O Si Si Si O O Si O O O O O O O O O O Si Si O O Si O O O O Hf O Hf O Hf O O O O O O O Hf O O O O Hf O Hf Hf Hf Hf Hf O O O O O O O O Hf Hf O O O O O O O O Hf Hf O O Hf O Hf O O Hf O Hf O Hf O O Hf O Hf O Hf Hf O Hf O O O O Ga Ga O O Ti O Ga Ga Ga O O O Ga O O O Ti O O", "tags": "111000110111011110001100110111010010110011110001111000000001000001000001122112111111121221121221221122221211112111222112122222222112112122121122111111111111111111111", "positions_angstrom": [[7.191, 9.848, 12.106], [2.401, 2.066, 14.152], [6.361, 2.806, 9.84], [8.991, 2.382, 6.58], [5.299, 9.043, 7.479], [9.316, 6.219, 5.494], [7.128, 6.593, 15.848], [8.377, 0.463, 11.969], [4.609, 7.704, 8.062], [2.9, 3.181, 11.425], [5.85, 2.989, 11.395], [1.568, 10.14, 10.163], [9.418, 9.768, 7.842], [9.187, 2.508, 16.142], [5.26, 7.601, 17.653], [3.511, 6.632, 11.806], [4.277, 5.392, 9.578], [3.86, 3.095, 8.367], [1.38, 1.75, 6.939], [6.755, 5.609, 5.487], [2.264, 3.157, 12.892], [4.677, 7.834, 9.667], [10.026, 8.776, 5.493], [5.055, 3.831, 6.228], [8.151, 9.801, 15.643], [8.301, 1.246, 10.506], [8.08, 2.36, 7.934], [4.607, 6.54, 10.661], [9.206, 4.071, 16.489], [9.379, 7.539, 15.036], [10.437, 7.407, 7.692], [8.312, 1.369, 13.319], [5.292, 5.45, 6.16], [2.692, 6.386, 6.511], [2.574, 0.764, 9.618], [8.342, 5.941, 9.12], [6.126, 6.344, 11.236], [8.399, 5.325, 10.547], [0.071, 2.704, 6.852], [8.96, 0.892, 5.876], [2.195, 4.054, 10.199], [0.509, 9.463, 11.155], [4.431, 3.73, 11.525], [8.356, 6.319, 14.798], [9.948, 10.167, 6.343], [8.339, 5.241, 7.679], [8.464, 3.611, 5.661], [7.367, 1.656, 9.249], [9.865, 10.313, 11.887], [1.292, 8.752, 12.373], [2.975, 1.668, 10.867], [4.161, 2.634, 6.845], [5.199, 0.071, 7.994], [8.218, 5.172, 6.06], [0.951, 0.298, 6.341], [2.693, 2.35, 6.174], [10.4, 7.28, 6.061], [2.547, 5.174, 7.604], [3.906, 0.121, 8.972], [10.251, 8.423, 10.14], [8.208, 7.57, 8.961], [5.4, 6.366, 7.527], [3.919, 6.022, 5.477], [6.625, 0.3, 8.702], [1.715, 1.569, 8.502], [5.732, 1.566, 12.072], [4.995, 1.237, 6.868], [9.597, 8.398, 8.691], [3.162, 4.442, 8.932], [3.12, 7.67, 7.405], [1.366, 6.71, 5.659], [7.305, 5.49, 11.908], [6.918, 3.962, 12.164], [1.863, 9.704, 23.519], [1.864, 6.207, 23.523], [10.483, 2.696, 19.84], [3.962, 4.509, 19.432], [1.861, 2.704, 23.519], [6.343, 8.658, 15.972], [0.233, 6.121, 19.832], [3.637, 1.229, 19.47], [5.418, 4.561, 17.973], [2.525, 7.786, 17.513], [2.891, 6.292, 19.569], [1.82, 1.296, 18.165], [4.268, 4.457, 21.51], [8.183, 9.748, 19.931], [9.517, 4.462, 21.508], [3.014, 7.955, 23.095], [4.849, 7.957, 14.962], [0.284, 9.612, 19.861], [9.521, 7.954, 21.51], [10.439, 7.728, 17.769], [3.01, 0.955, 23.092], [6.788, 0.957, 21.706], [9.322, 4.356, 19.445], [0.428, 9.705, 21.99], [5.678, 6.206, 21.994], [4.091, 7.998, 19.309], [9.262, 8.097, 19.446], [9.514, 0.961, 21.507], [1.543, 4.457, 21.705], [9.554, 9.709, 23.458], [9.552, 2.709, 23.459], [7.932, 6.2, 13.193], [9.556, 6.206, 23.465], [5.584, 10.082, 17.142], [3.052, 10.153, 16.34], [1.442, 9.876, 17.859], [6.662, 6.179, 18.065], [6.792, 4.458, 21.704], [4.226, 2.001, 17.556], [7.546, 0.972, 18.127], [8.206, 6.219, 19.384], [4.264, 0.956, 21.509], [7.115, 6.206, 23.522], [4.305, 9.707, 23.467], [5.36, 2.579, 19.792], [1.387, 6.146, 18.184], [8.259, 0.957, 23.091], [2.936, 9.72, 19.3], [4.305, 6.204, 23.463], [8.264, 7.956, 23.094], [1.548, 7.956, 21.703], [3.01, 4.454, 23.093], [7.112, 2.708, 23.52], [6.795, 7.955, 21.705], [5.674, 2.708, 21.993], [7.114, 9.705, 23.52], [6.48, 2.756, 18.053], [8.009, 2.873, 19.509], [5.676, 9.705, 21.994], [2.546, 4.499, 17.809], [5.464, 6.281, 19.85], [0.425, 2.707, 21.99], [0.552, 9.533, 15.799], [8.262, 4.457, 23.093], [1.539, 0.956, 21.703], [9.254, 0.984, 19.372], [0.427, 6.207, 21.994], [2.836, 2.913, 19.911], [7.885, 1.246, 15.254], [4.27, 7.962, 21.512], [4.302, 2.706, 23.462], [1.439, 0.838, 13.695], [2.311, 8.072, 14.446], [1.332, 9.637, 14.149], [3.381, 8.375, 15.935], [4.207, 9.444, 12.397], [5.429, 9.586, 19.85], [5.578, 10.444, 12.863], [10.354, 4.632, 17.544], [4.642, 0.882, 15.997], [3.105, 8.062, 12.786], [6.784, 9.86, 18.639], [1.88, 2.828, 15.482], [9.107, 4.927, 15.135], [3.929, 1.546, 14.386], [2.419, 2.761, 17.18], [6.003, 10.417, 14.653], [9.889, 10.374, 17.741], [6.323, 2.167, 16.042], [9.53, 8.814, 16.409], [7.776, 8.323, 17.794], [7.886, 4.368, 17.464]]}, "structure_after_r2SCAN": {"cell_angstrom": [10.5, 10.5, 29.0], "elements": "O Si O Si O O O Si Si Si Si O O O O O O O Si O O O O O O O O Si Si O O O Si Si Si Si O O O O O Si O Si Si O O Si O O O Si Si Si O O Si O O O O O O O O O O Si Si O O Si O O O O Hf O Hf O Hf O O O O O O O Hf O O O O Hf O Hf Hf Hf Hf Hf O O O O O O O O Hf Hf O O O O O O O O Hf Hf O O Hf O Hf O O Hf O Hf O Hf O O Hf O Hf O Hf Hf O Hf O O O O Ga Ga O O Ti O Ga Ga Ga O O O Ga O O O Ti O O", "tags": "111000110111011110001100110111010010110011110001111000000001000001000001122112111111121221121221221122221211112111222112122222222112112122121122111111111111111111111", "positions_angstrom": [[7.442, 9.718, 11.785], [2.377, 1.994, 13.978], [6.345, 2.767, 9.74], [8.991, 2.382, 6.58], [5.299, 9.043, 7.479], [9.316, 6.219, 5.494], [7.3, 6.474, 15.433], [8.595, 0.392, 11.792], [4.609, 7.704, 8.062], [2.907, 3.142, 11.379], [5.883, 2.928, 11.296], [1.628, 10.017, 10.03], [9.418, 9.768, 7.842], [9.318, 2.338, 15.901], [5.119, 7.378, 17.041], [4.633, 6.392, 11.952], [4.347, 5.326, 9.514], [3.86, 3.095, 8.367], [1.38, 1.75, 6.939], [6.755, 5.609, 5.487], [2.182, 3.153, 12.796], [4.848, 7.776, 9.654], [10.026, 8.776, 5.493], [5.055, 3.831, 6.228], [8.308, 9.522, 15.166], [8.422, 1.269, 10.4], [8.08, 2.36, 7.934], [5.101, 6.378, 10.437], [9.3, 3.927, 16.073], [9.616, 7.276, 14.606], [10.437, 7.407, 7.692], [8.416, 1.25, 13.154], [5.292, 5.45, 6.16], [2.692, 6.386, 6.511], [2.554, 0.719, 9.594], [8.342, 5.941, 9.12], [6.774, 5.95, 10.289], [8.951, 5.186, 10.394], [0.071, 2.704, 6.852], [8.96, 0.892, 5.876], [2.221, 4.08, 10.202], [0.685, 9.306, 11.122], [4.458, 3.628, 11.505], [8.511, 6.141, 14.38], [9.948, 10.167, 6.343], [8.339, 5.241, 7.679], [8.464, 3.611, 5.661], [7.397, 1.639, 9.211], [10.084, 10.306, 11.75], [1.541, 8.585, 12.251], [2.934, 1.63, 10.84], [4.161, 2.634, 6.845], [5.199, 0.071, 7.994], [8.218, 5.172, 6.06], [0.951, 0.298, 6.341], [2.693, 2.35, 6.174], [10.4, 7.28, 6.061], [2.547, 5.174, 7.604], [3.906, 0.121, 8.972], [10.305, 8.347, 10.116], [8.208, 7.57, 8.961], [5.4, 6.366, 7.527], [3.919, 6.022, 5.477], [6.625, 0.3, 8.702], [1.715, 1.569, 8.502], [5.824, 1.472, 11.914], [4.995, 1.237, 6.868], [9.597, 8.398, 8.691], [3.162, 4.442, 8.932], [3.12, 7.67, 7.405], [1.366, 6.71, 5.659], [7.733, 5.237, 11.528], [7.039, 3.877, 11.975], [1.981, 9.537, 23.054], [1.982, 6.039, 23.058], [10.576, 2.541, 19.352], [4.045, 4.345, 18.985], [1.98, 2.536, 23.055], [6.537, 8.546, 15.532], [0.312, 5.934, 19.397], [3.739, 1.053, 19.049], [5.5, 4.416, 17.537], [2.544, 7.668, 17.243], [2.977, 6.105, 19.188], [1.93, 1.05, 17.751], [4.386, 4.289, 21.045], [8.285, 9.652, 19.473], [9.636, 4.295, 21.044], [3.132, 7.788, 22.63], [5.113, 7.787, 14.424], [0.401, 9.38, 19.382], [9.64, 7.787, 21.045], [10.449, 7.519, 17.333], [3.129, 0.787, 22.627], [6.907, 0.79, 21.241], [9.397, 4.209, 19.0], [0.546, 9.537, 21.525], [5.797, 6.039, 21.529], [4.137, 7.824, 18.915], [9.292, 7.955, 19.0], [9.633, 0.794, 21.042], [1.661, 4.289, 21.24], [9.673, 9.541, 22.993], [9.671, 2.541, 22.995], [8.039, 6.149, 12.794], [9.674, 6.039, 23.0], [5.688, 9.903, 16.71], [3.258, 9.846, 15.728], [1.503, 9.65, 17.515], [6.749, 6.045, 17.602], [6.911, 4.29, 21.239], [4.325, 1.81, 17.161], [7.668, 0.808, 17.55], [8.281, 6.055, 18.932], [4.383, 0.788, 21.045], [7.234, 6.038, 23.058], [4.424, 9.54, 23.002], [5.461, 2.41, 19.353], [1.462, 5.981, 17.781], [8.378, 0.789, 22.626], [3.048, 9.562, 18.922], [4.424, 6.036, 22.998], [8.383, 7.788, 22.629], [1.666, 7.788, 21.239], [3.129, 4.286, 22.629], [7.23, 2.541, 23.056], [6.914, 7.787, 21.241], [5.793, 2.54, 21.528], [7.232, 9.537, 23.055], [6.545, 2.633, 17.592], [8.105, 2.678, 19.024], [5.794, 9.538, 21.53], [2.648, 4.362, 17.381], [5.576, 6.197, 19.353], [0.544, 2.539, 21.526], [0.814, 9.274, 15.431], [8.381, 4.289, 22.628], [1.658, 0.788, 21.238], [9.347, 0.876, 18.876], [0.546, 6.04, 21.529], [2.914, 2.751, 19.43], [8.007, 1.054, 15.078], [4.388, 7.794, 21.048], [4.42, 2.538, 22.997], [1.65, 0.65, 13.493], [2.655, 7.668, 14.257], [1.902, 9.408, 13.919], [3.72, 8.015, 15.774], [4.407, 9.316, 12.158], [5.526, 9.413, 19.399], [5.828, 10.289, 12.498], [10.427, 4.535, 17.11], [4.719, 0.722, 15.572], [3.958, 7.721, 12.964], [6.867, 9.737, 18.204], [1.684, 2.66, 15.276], [9.163, 4.684, 14.66], [3.943, 1.722, 14.261], [2.482, 2.59, 16.858], [6.116, 10.312, 14.31], [9.951, 10.152, 17.275], [6.444, 2.083, 15.632], [9.771, 8.601, 15.892], [7.671, 8.12, 17.448], [7.965, 4.263, 17.029]]}, "run_times": ["melt and quench of 2 cells with the learned potential PET-MAD, 64 runs (165 atoms): 2,139 to 5,651 s each on 4 vCPUs (AMD EPYC, Intel Xeon).", "r²SCAN relaxation, 128 runs (165 atoms): 107 to 778 s each on 16 vCPUs (AMD EPYC, Intel Xeon).", "HSE06 single point, 4 runs (165 atoms): 545 to 797 s each on 16 vCPUs (AMD EPYC)."]}